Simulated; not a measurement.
{"formula": "TlNi(CO3)2", "space_group": "R-3", "property": "refractive index and optical absorption", "method": {"name": "r²SCAN+U by independent particles, moved to HSE06's gap, without excitons, local fields, phonons or spin–orbit coupling", "program": "dft", "known_error": "We have no test on magnets, and in our tests on 54 other crystals with direct gaps over 1.2 eV, it missed the refractive index measured below the gap by 3% on average."}, "notes": ["HSE06 can hold up moments and open a false gap in a compound that is really a metal, as many with one d electron or a mixed valence are.", "The onsets share the error of HSE06's gap. In our tests on 44 magnetic insulators of 3d metals, HSE06 missed the measured gap, mostly an edge of absorption, by 0.7 eV on average, and was usually too wide.", "The remaining notes are on the crystal's structure and ground state.", "In our tests on oxides of divalent Mn or Ni, the gap in r²SCAN with a U was mostly too narrow, by up to 1.8 eV.", "r²SCAN+U can choose the wrong magnetic order, or give one to a crystal that really has none."], "caution": "Some of these results are doubtful; see the notes after them.", "values": {"refractive_index_at_long_wavelengths": 2.42, "electronic_permittivity": 5.86, "refractive_index_at_589_nm": 2.2, "refractive_index_at_589_nm_by_polarisation": {"across c": 2.24, "along c": 2.12}, "birefringence_at_long_wavelengths": 0.838, "birefringence_at_589_nm": 0.349, "abbe_number": null, "onset_of_direct_absorption_at_1_per_μm_eV": 1.11, "onset_above_band_gap_eV": 0.23, "onset_of_direct_absorption_at_10_per_μm_eV": 1.17, "direct_absorption_at_589_nm_per_μm": 0, "efficiency_of_an_ideal_solar_cell_0.5_μm_thick_by_direct_absorption_percent": 15.4}, "structure": {"cell": {"a": 4.865, "c": 16.452}, "sites": [["Tl", "3a", 0, 0, 0], ["Ni", "3b", 0, 0, 0.5], ["C", "6c", 0, 0, 0.2377], ["O", "18f", 0.0461, 0.2843, 0.2393]], "relaxed_in": "r²SCAN+U (U = 2.4 eV on Ni)", "starting_structure": "a calculated one from the Alexandria database"}, "ground_state": {"method": "r²SCAN+U", "program": "dft", "energy_above_hull_meV_per_atom": 64, "magnetic_order": "antiferromagnetic"}, "notes_on_the_results": {"notes": ["Every transition is moved up by 0.74 eV, which makes the least direct gap 1.11 eV, as in HSE06. The band gap in HSE06 is 0.88 eV, and without phonons nothing is absorbed between the two.", "The transition across r²SCAN+U's least direct gap is weak: its Kane energy 2|p|²/m is 0.21 eV, as a mean over polarisations (0.30 across c and 0.02 along c). No transition at that point up to 3.0 eV higher has a mean Kane energy of 1 eV. But absorption is strong just above that gap, so the transition across the least direct gap doesn't describe the edge.", "The polarisations' onsets lie close together: their spread, from where one reaches 1 per μm to where all do, is 0.07 eV.", "Up to 8 eV, the mean ε₂, smoothed by 0.1 eV, has peaks of 9.4 at 1.3 eV, 3.2 at 2.6 eV, 2.0 at 4.0 eV and 2.5 at 5.6 eV.", "The mean index rises by 0.3522 from 656 to 486 nm, for an Abbe number of 3.4, which doesn't count, since the crystal absorbs at or near those wavelengths.", "Sunlight (AM1.5G) offers 52.1 mA/cm² above the band gap of 0.88 eV, of which a film 500 nm thick on a mirror, with no reflection at its front, absorbs 28.8 by direct transitions. With only the radiative loss of a perfect absorber with that gap, a film's efficiency would be 15.4%. That is as uncertain as the absorption near the edge.", "The shift exceeds the gap that it corrects, so the strength of the absorption near the edge is uncertain. Where that absorption is strong, the index is uncertain too, even at long wavelengths. In a magnet one shift for all transitions is crude, and those within an ion's own shell, which colour many such crystals, are missing. Its magnetic order, with its orbitals, has less symmetry than the given structure, and so adds to any difference between polarisations. Domains, or warmth, would average that part out. If p, d or f levels of Tl form a band edge, spin–orbit coupling mixes them, which can brighten a weak or forbidden transition, though not one that parity forbids.", "The order of its spins splits polarisations that the given structure makes alike, so the spread of the onsets is unsure, and the birefringence may owe something to that order.", "The remaining notes are on the crystal's structure and ground state.", "In its magnetic order, a distortion strains the crystal by up to 0.5% and shifts atoms by up to 0.01 Å, which is averaged out in the structure that is given."]}, "run_times": {"this_property": ["HSE06 single point with band energies, 2 runs (20 atoms, 45 k-points, bands at 9 k-points, spin-polarised): 38 to 59 s each on 16 vCPUs.", "PBEsol+U single point, 2 runs (20 atoms, 18 k-points, spin-polarised): 9 to 11 s each on 4 vCPUs (Intel Xeon).", "PBEsol+U search for the lowest filling of the orbitals (20 atoms, 18 k-points, spin-polarised, light settings): 19 s on 4 vCPUs (Intel Xeon).", "r²SCAN+U single point with independent-particle optics (20 atoms, 160 k-points, 80-point k-mesh for the optics, 138 bands, k·p interpolation between the k-points, spin-polarised): 54 s on 16 vCPUs (Intel Xeon).", "r²SCAN+U single point with independent-particle optics (20 atoms, 160 k-points, 1 k-point for the optics, 33 empty bands, spin-polarised): 77 s on 16 vCPUs (Intel Xeon).", "Together these used 63 vCPU-minutes."]}}